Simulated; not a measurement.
{"series": "Ions by the loss of CO from M(CO)4(CNMe), in the gas", "what_changes": "the central atom, M", "about": "These values are gathered from the members' own records, and the series may have further members that aren't given here. A pair of members is compared in the methods that have both. The methods disagree on it if two put it in opposite orders, each by more than any stated margin, and it's otherwise too close to tell if one is within that margin. Signs are counted likewise. A percentage is null where the mean size is within the margin. Agreement between methods doesn't show that they're right.", "quantities": [{"quantity": "the threshold at 0 K of dissociative ionisation, in eV", "methods_and_checks": ["A threshold is the least energy that an electron has to bring for the parts at rest, with no barrier or resonance calculated, and a negative one means that the step gives out energy. Single points in PySCF, in a triple-zeta basis with diffuse functions (quadruple zeta for CCSD(T)), on ωB97X-D3(BJ) structures, with a shared spin–orbit shift and, unless the value is vertical, zero-point energy. A member may never have been made. Each ion has the lowest form that any start reached. Other isomers weren't searched for, and may lie lower. The check that follows covers only the members that are marked as within it. On 16 measured thresholds of dissociative ionisation (of halomethanes, three hydrides and three carbonyls), ωB97M-V is off by a mean of 0.25 eV (2.1%), which passes the limit of 3% that was set beforehand, as do its trends."], "members": [{"member": "e⁻ + Cr(CO)4(CNMe) → Cr(CO)3(CNMe)⁺ + CO + 2 e⁻", "note": "It's within the check. The methods disagree on the spin of Cr(CO)3(CNMe)⁺: the quartet is lower in PBE0-D3(BJ) and r²SCAN-D4, by up to 0.15 eV. The relaxed Cr(CO)3(CNMe)⁺ is taken as the sextet in every method. ωB97M-V lies 0.85 eV outside the other functionals' range for this value, so the main value is unsure. In smaller compounds of transition metals where it did so, CCSD(T) usually lay towards the others.", "ωB97M-V": 6.99, "PBE0-D3(BJ)": 7.84, "r²SCAN-D4": 8.67, "B2GP-PLYP-D3(BJ)": 8.99}, {"member": "e⁻ + Mo(CO)4(CNMe) → Mo(CO)3(CNMe)⁺ + CO + 2 e⁻", "note": "ωB97M-V lies 0.59 eV outside the other functionals' range for this value, so the main value is unsure. In smaller compounds of transition metals where it did so, CCSD(T) usually lay towards the others.", "ωB97M-V": 8.39, "PBE0-D3(BJ)": 8.97, "r²SCAN-D4": 9.15, "B2GP-PLYP-D3(BJ)": 9.09}, {"member": "e⁻ + W(CO)4(CNMe) → W(CO)3(CNMe)⁺ + CO + 2 e⁻", "note": "ωB97M-V lies 0.59 eV outside the other functionals' range for this value, so the main value is unsure. In smaller compounds of transition metals where it did so, CCSD(T) usually lay towards the others.", "ωB97M-V": 8.74, "PBE0-D3(BJ)": 9.33, "r²SCAN-D4": 9.5, "B2GP-PLYP-D3(BJ)": 9.36}, {"member": "e⁻ + Fe(CO)4(CNMe) → Fe(CO)3(CNMe)⁺ + CO + 2 e⁻", "note": "It's within the check. ωB97M-V lies 0.54 eV outside the other functionals' range for this value, so the main value is unsure. In smaller compounds of transition metals where it did so, CCSD(T) usually lay towards the others. The double hybrid lies 1.29 eV outside the other functionals' range for this value. Either side may be wrong, as where one determinant describes a species badly. Its own record has more doubts.", "ωB97M-V": 7.45, "PBE0-D3(BJ)": 8.0, "r²SCAN-D4": 8.7, "B2GP-PLYP-D3(BJ)": 9.98}, {"member": "e⁻ + Ru(CO)4(CNMe) → Ru(CO)3(CNMe)⁺ + CO + 2 e⁻", "note": "ωB97M-V lies 0.47 eV outside the other functionals' range for this value, so the main value is unsure. In smaller compounds of transition metals where it did so, CCSD(T) usually lay towards the others.", "ωB97M-V": 7.64, "PBE0-D3(BJ)": 8.11, "r²SCAN-D4": 8.39, "B2GP-PLYP-D3(BJ)": 8.42}], "agreement": {"margin": 0.05, "all methods": {"on_each_member's_sign": {"agree": 5, "disagree": 0}, "on_each_pair's_order": {"agree": 5, "disagree": 4, "too_close_to_tell": 1}}, "PBE0-D3(BJ) against ωB97M-V": {"on_each_member's_sign": {"agree": 5, "disagree": 0}, "on_each_pair's_order": {"agree": 10, "disagree": 0}, "mean_difference": 0.608, "mean_absolute_difference_as_percent_of_the_mean_size": 7.8, "mean_absolute_difference_in_changes_between_members_as_percent_of_their_mean_size": 18.0}, "r²SCAN-D4 against ωB97M-V": {"on_each_member's_sign": {"agree": 5, "disagree": 0}, "on_each_pair's_order": {"agree": 7, "disagree": 2, "too_close_to_tell": 1}, "mean_difference": 1.04, "mean_absolute_difference_as_percent_of_the_mean_size": 13.3, "mean_absolute_difference_in_changes_between_members_as_percent_of_their_mean_size": 52.9}, "B2GP-PLYP-D3(BJ) against ωB97M-V": {"on_each_member's_sign": {"agree": 5, "disagree": 0}, "on_each_pair's_order": {"agree": 6, "disagree": 4}, "mean_difference": 1.33, "mean_absolute_difference_as_percent_of_the_mean_size": 16.9, "mean_absolute_difference_in_changes_between_members_as_percent_of_their_mean_size": 115.3}}}, {"quantity": "the threshold at 0 K of dissociative attachment, with the electron on what remains, in eV", "methods_and_checks": ["A threshold is the least energy that an electron has to bring for the parts at rest, with no barrier or resonance calculated, and a negative one means that the step gives out energy. Single points in PySCF, in a triple-zeta basis with diffuse functions (quadruple zeta for CCSD(T)), on ωB97X-D3(BJ) structures, with a shared spin–orbit shift and, unless the value is vertical, zero-point energy. A member may never have been made. Each ion has the lowest form that any start reached. Other isomers weren't searched for, and may lie lower. Thresholds of attachment aren't checked against measurements."], "members": [{"member": "e⁻ + Cr(CO)4(CNMe) → Cr(CO)3(CNMe)⁻ + CO", "note": "In the reference determinant of B2GP-PLYP-D3(BJ), Cr(CO)3(CNMe)⁻ is a mixture of spins (⟨S²⟩ is 0.97, against 0.75 for a pure doublet), which makes B2GP-PLYP-D3(BJ) less sure.", "ωB97M-V": 0.43, "PBE0-D3(BJ)": 0.39, "r²SCAN-D4": 0.24, "B2GP-PLYP-D3(BJ)": 0.66}, {"member": "e⁻ + Mo(CO)4(CNMe) → Mo(CO)3(CNMe)⁻ + CO", "ωB97M-V": 0.45, "PBE0-D3(BJ)": 0.43, "r²SCAN-D4": 0.29, "B2GP-PLYP-D3(BJ)": 0.46}, {"member": "e⁻ + W(CO)4(CNMe) → W(CO)3(CNMe)⁻ + CO", "ωB97M-V": 0.38, "PBE0-D3(BJ)": 0.42, "r²SCAN-D4": 0.32, "B2GP-PLYP-D3(BJ)": 0.5}, {"member": "e⁻ + Fe(CO)4(CNMe) → Fe(CO)3(CNMe)⁻ + CO", "note": "The double hybrid lies 2.20 eV outside the other functionals' range for this value. Either side may be wrong, as where one determinant describes a species badly. In the reference determinant of B2GP-PLYP-D3(BJ), Fe(CO)3(CNMe)⁻ is a mixture of spins (⟨S²⟩ is 1.97, against 0.75 for a pure doublet), which makes B2GP-PLYP-D3(BJ) less sure.", "ωB97M-V": -0.01, "PBE0-D3(BJ)": -0.03, "r²SCAN-D4": -0.18, "B2GP-PLYP-D3(BJ)": 2.19}, {"member": "e⁻ + Ru(CO)4(CNMe) → Ru(CO)3(CNMe)⁻ + CO", "ωB97M-V": 0.19, "PBE0-D3(BJ)": 0.12, "r²SCAN-D4": -0.06, "B2GP-PLYP-D3(BJ)": 0.07}], "agreement": {"margin": 0.05, "all methods": {"on_each_member's_sign": {"agree": 3, "disagree": 2}, "on_each_pair's_order": {"agree": 3, "disagree": 5, "too_close_to_tell": 2}}, "PBE0-D3(BJ) against ωB97M-V": {"on_each_member's_sign": {"agree": 4, "disagree": 0, "too_close_to_tell": 1}, "on_each_pair's_order": {"agree": 7, "disagree": 0, "too_close_to_tell": 3}, "mean_difference": -0.022, "mean_absolute_difference_as_percent_of_the_mean_size": 13.0, "mean_absolute_difference_in_changes_between_members_as_percent_of_their_mean_size": 20.7}, "r²SCAN-D4 against ωB97M-V": {"on_each_member's_sign": {"agree": 3, "disagree": 1, "too_close_to_tell": 1}, "on_each_pair's_order": {"agree": 7, "disagree": 0, "too_close_to_tell": 3}, "mean_difference": -0.166, "mean_absolute_difference_as_percent_of_the_mean_size": 56.8, "mean_absolute_difference_in_changes_between_members_as_percent_of_their_mean_size": 35.3}, "B2GP-PLYP-D3(BJ) against ωB97M-V": {"on_each_member's_sign": {"agree": 4, "disagree": 0, "too_close_to_tell": 1}, "on_each_pair's_order": {"agree": 3, "disagree": 4, "too_close_to_tell": 3}, "mean_difference": 0.488, "mean_absolute_difference_as_percent_of_the_mean_size": 183.6, "mean_absolute_difference_in_changes_between_members_as_percent_of_their_mean_size": 419.0}}}]}